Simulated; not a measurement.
{"step": "SiI3CH3* → SiI2CH3* + I*", "face": "Mo(110)", "about": "Part of a network of reactions for the thermal atomic layer deposition of Mo on itself. The slab was cut from the crystal at rev-vdW-DF2's lattice (a = 3.149 Å), and is 6.7 Å thick, with its lowest 50% of atoms held. In rev-vdW-DF2's tests of this slab with Cl, CO and an adatom, a finer k-mesh than the energies' moved an energy of adsorption by up to 0.03 eV (1.5%), a wider cell (where the site was the same) by 0.02 eV (0.8%), and more held layers by 0.02 eV (0.9%), where the percentages are of those energies' mean size. ", "method": "Plane-wave PAW DFT in our DFT code. rev-vdW-DF2 made the structures and vibrations, from starts that learned potentials proposed, and r²SCAN+rVV10, optB88-vdW and RPBE are single points on those structures. optB88-vdW is close kin to rev-vdW-DF2, so their agreement shows little, and RPBE has no dispersion, so it binds large fragments too weakly. A star marks what is adsorbed. Each fragment is alone in its cell on a clean face, where a film that grows is crowded and rough. Energies are electronic, with no zero-point energy unless they say so. The slab is Mo64, with its lowest 32 atoms held, in a cell of 1.12 nm² by 25 Å, with a dipole correction. Its k-mesh is 2×2 shifted for structures and 3×3 for energies, which are extrapolated from a Gaussian smearing of 0.2 eV. Each energy had a search for lower electronic states. rev-vdW-DF2's also tested for a magnet, and the other methods have spin only where it found one. Wavenumbers are with the slab held still, so by the reduced mass the stretch of a bond to one of its atoms is too low, by up to about half where that atom is much the lighter. Reactants and products are each at their lowest found, and apart, from runs that aren't among those timed here. For a metal complex that any cycle doses, a whole silane, H2, O2, O3 and N2O, that is only among the forms in which it lands from the gas. Free molecules and solids were relaxed in rev-vdW-DF2 too, in cells and meshes of their own, and each method has one cutoff for them and the slab. Atoms count as bonded within 1.22 times the sum of their covalent radii plus 0.1 Å, and hollows of different stacking aren't told apart.", "search": "The learned potential PET-MAD began 18 scans and 40 guesses with the bonds half made, and refined the lowest, which it also tried at 24 other places. Another learned potential climbed from 32 copies of the lowest tops. DFT tried 3 of the lowest paths, and a lower one may exist. Moves between sites and conformers are taken to be faster than the step. One calculator jumped between all these structures, which is the likely cause of any warning on its trajectory's energy.", "known_errors": ["Against 15 barriers of small molecules on Ru, Rh, Ir and NiAl, derived from measurements (three are those of functionals that match molecular beams, one of them RPBE), the mean absolute error was 0.41 eV (46% of the mean size) in rev-vdW-DF2, 0.50 (55%) in r²SCAN+rVV10, 0.35 (39%) in optB88-vdW and 0.16 (18%) in RPBE. On average rev-vdW-DF2 put the 7 from the gas 0.56 eV (77%) too low, the 5 splittings on the surface 0.29 eV (31%) too low and the 3 recombinations 0.28 eV (22%) too high. In rev-vdW-DF2, 29 differences between them of over 0.2 eV (0.87 on average) were 58% off, and 86% had the right sign. So rev-vdW-DF2 missed our pass mark (0.2 eV and 25%, with differences under 50% off and 85% right in sign). RPBE met it. Trends between faces are barely tested. No measured case had a halogen, a precursor or a large ligand, or was on Mo or a silicide.", "A random 162 steps were searched again on PET-MAD alone, about three times as hard and from another seed. In rev-vdW-DF2 its top was over 0.1 eV lower (about 14% of a typical barrier) in 24, and that much higher in 11. Only 10 of the lower ones were converged saddles that lead to the products, and those were at most 0.5 eV lower.", "As a test of the program alone, VASP made r²SCAN+rVV10 single points on the same structures for 1099 steps of smaller fragments without spin. Its barriers differed from our DFT code's by a mean 0.004 eV (0.6% of their mean size), and by at most 0.03."], "outcome": "On the lowest proposed path DFT found no saddle, and its start relaxed straight to the products. The top is no stationary point: DFT relaxed it with its reacting coordinates held where PET-MAD's path was highest, and with springs on any other bond within the adsorbate that was about to part. Its distances from the slab were held too, as a first relaxation slid away from that point or was otherwise unsound.", "top_above_the_free_molecule_eV": {"rev-vdW-DF2": -1.12, "r²SCAN+rVV10": -1.23, "optB88-vdW": -1.13, "RPBE": 0.11, "range": "1.34 eV, 149% of their mean size (0.11 eV without RPBE)", "signs": "differ, but only by RPBE's"}, "rates": {"about": "By transition-state theory, at kT/h over the highest in free energy of the top and the two sides, with no tunnelling, diffusion or count of equivalent paths. Where two fragments meet, a constant is per site, and is to be multiplied by both coverages. The adsorbate's atoms vibrate harmonically on a rigid slab, with imaginary modes and those under 50 cm⁻¹ raised to that, which understates the entropy of what is loosely bound.", "°C": [200, 300, 400], "backward": {"rev-vdW-DF2_zero_point_change_to_the_top_eV": 0.02, "rev-vdW-DF2_prefactor_over_the_top_at_300_°C_per_s": "3.5e+11", "log10_rate_constant_per_s": {"rev-vdW-DF2": [-14.2, -9.7, -6.6], "r²SCAN+rVV10": [-15.1, -10.5, -7.2], "optB88-vdW": [-13.7, -9.3, -6.3], "RPBE": [-8.4, -4.9, -2.5], "range": [6.7, 5.6, 4.7], "range_without_RPBE": [1.4, 1.2, 0.9]}}}, "in_rev-vdW-DF2": {"apart": {"SiI2CH3*": "I to 3 Mo (×2)", "I*": "I to 3 Mo"}, "along_the_path": {"top": {"eV_against_the_top_on_the_structures_mesh": 0.0, "parting_Si5–I6_Å": 2.79, "bonded": "I to 3 Mo"}, "after": {"eV_against_the_top_on_the_structures_mesh": -6.12, "parting_Si5–I6_Å": 3.69, "bonded": "Si to 4 Mo; I to 3 Mo (×3)"}}, "at_the_top": {"bonds_to_the_slab_Å": {"I6–Mo(s)": [2.78, 2.83, 3.07]}, "own_bonds_Å": {"C1–H2": 1.1, "C1–H3": 1.12, "C1–H4": 1.12, "C1–Si5": 1.88, "Si5–I6": 2.79, "Si5–I7": 2.47, "Si5–I8": 2.47}, "bader_charge_e": -0.36, "bader_charges_e": {"C1": -0.78, "H2": 0.06, "H3": 0.0, "H4": 0.01, "Si5": 1.56, "I6": -0.32, "I7": -0.44, "I8": -0.45}, "work_function_eV": {"clean": 4.84, "with_it": 4.62}, "d_band_centre_of_the_bonded_atoms_when_clean_eV": -0.21, "largest_move_of_a_slab_atom_Å": 0.09, "wavenumbers_cm-1": "7i 16 19 33 35 41 68 84 120 152 157 220 276 303 377 655 710 828 1116 1334 1395 2642 2748 2999", "structure_Å": "C1 0.00 0.00 2.74; H2 -0.35 -0.92 3.23; H3 0.87 -0.27 2.08; H4 -0.87 0.44 2.19; Si5 0.61 1.30 3.96; I6 0.47 3.57 2.35; I7 2.83 0.59 4.80; I8 -1.11 1.54 5.72; Mo(s) 1.92 2.80 0.05; Mo(s) 0.95 5.46 -0.03; Mo(s) -0.91 2.87 0.04"}}, "notes": ["SiI3CH3* has no energy, as it relaxed to SiCH3* + 3 I*.", "Past the top further bonds part, to give SiCH3* + 3 I*, so the path doesn't end at the equation's products, and any backward rate follows only from detailed balance."], "doubts": ["Some of these results are doubtful; see the notes after them."], "notes_on_the_results": {"doubts": ["On PET-MAD the molecule broke as it landed in 89 of 112 tries, so it probably also has a faster way to split than this one."]}, "run_times": ["a search for a fragment's poses with the learned potential PET-MAD (72 atoms): 929 s on 16 vCPUs (Intel Xeon).", "a search for a step's saddles with the learned potential PET-MAD (72 atoms): 834 s on 16 vCPUs (AMD EPYC).", "rev-vdW-DF2 search for a saddle and its ends in our DFT code, with the learned potential PET-MAD choosing the steps, 3 runs (72 atoms): 801 to 2,284 s each on 16 vCPUs (AMD EPYC, Intel Xeon).", "rev-vdW-DF2 relaxation of a slab in our DFT code (64 atoms): 29 s on 16 vCPUs (AMD EPYC).", "rev-vdW-DF2 single point on a slab in our DFT code, with a search for lower electronic states, 3 runs (64 to 72 atoms): 20 to 895 s each on 16 vCPUs (AMD EPYC, Intel Xeon).", "r²SCAN+rVV10 single point on a slab in our DFT code, with a search for lower electronic states, 2 runs (64 to 72 atoms): 166 to 278 s each on 16 vCPUs (AMD EPYC, Intel Xeon).", "optB88-vdW single point on a slab in our DFT code, with a search for lower electronic states, 2 runs (64 to 72 atoms): 41 to 57 s each on 16 vCPUs (AMD EPYC).", "RPBE single point on a slab in our DFT code, with a search for lower electronic states, 2 runs (64 to 72 atoms): 37 to 45 s each on 16 vCPUs (AMD EPYC).", "searches for saddles and their ends with a learned potential, and not DFT (72 atoms): 60 s on one shared H100.", "rev-vdW-DF2 relaxation of a held top in our DFT code, with the learned potential PET-MAD choosing the steps, 2 runs (72 atoms): 100 to 116 s each on 16 vCPUs (AMD EPYC, Intel Xeon).", "rev-vdW-DF2 force constants of an adsorbate by finite differences in our DFT code, 2 runs (72 atoms): 1,193 to 1,405 s each on 16 vCPUs (Intel Xeon)."]}